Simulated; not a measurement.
{"formula": "Hf2Rh", "space_group": "Fd-3m", "property": "Bader charges", "method": {"name": "r²SCAN, with Bader's analysis of the density", "program": "our DFT code", "known_error": "In our tests on over 100 crystals, our DFT code's and VASP's mean charges of an element differed by 0.01 e in the median, and by about 0.3 e at most, in perchlorates, where our DFT code's match a calculation with all the electrons."}, "notes": ["Sites are numbered by element in the order of the structure's list, and are given only where an element's atoms differ by 0.05 e or more.", "A Bader charge is not an oxidation state: in a salt it's usually smaller, and in an alloy it also counts how the atoms share the space.", "Our own script averages the atoms' charges, and gives any maximum of the density on a bond between two like atoms of a non-metal or metalloid to those atoms.", "Electrons between the atoms, as in an electride, count as an atom's unless the density has a maximum there.", "The values leave out spin–orbit coupling."], "structure": {"origin_choice": 2, "cell": {"a": 12.304}, "sites": [["Hf", "16c", 0, 0, 0], ["Hf", "48f", 0.4389, 0.125, 0.125], ["Rh", "32e", 0.2218, 0.2218, 0.2218]], "relaxed_in": "r²SCAN", "starting_structure": "a calculated one from the Materials Project"}, "values": {"mean_charges_e": {"Hf": 1.15, "Rh": -2.29}, "charges_of_unlike_sites_e": {"Hf1": 1.38, "Hf2": 1.07}, "mean_basin_volumes_Å3": {"Hf": 16.6, "Rh": 25.0}}, "ground_state": {"method": "r²SCAN", "program": "our DFT code", "energy_above_hull_meV_per_atom": 0, "magnetic_order": "none"}, "run_times": {"this_property": ["Our DFT code, r²SCAN single point with Bader charges (24 atoms, 6×6×6 k-mesh): 2.1 min on 4 vCPUs (AMD EPYC)."]}}